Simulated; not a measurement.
{"formula": "Li3Ba2TaN4", "space_group": "C2/c", "property": "lattice thermal conductivity", "of": {"temperature_K": 300}, "method": {"name": "the phonons' Boltzmann equation with three-phonon, four-phonon and isotope scattering, and wave-like tunnelling between branches, on forces from r²SCAN", "program": "The DFT code, phono3py 4.13 and FourPhonon 1.3, with our own scripts for the force constants", "known_error": "In our tests near 300 K, some in PBEsol, crystals that were too anharmonic for this method or had imaginary modes came out at 0.3 to 4 times the measured value."}, "notes": ["The crystal is taken as perfectly ordered, and any mixing of its elements on one kind of site, as in a solid solution, would usually lower the conductivity, and greatly if their masses differ widely.", "An element's sites are numbered in the order in which the structure lists them.", "Wavevectors q are in the reciprocal axes of the conventional cell.", "The values leave out spin–orbit coupling.", "The remaining notes are on the crystal's structure and ground state.", "The gap in r²SCAN is typically 20 to 30% too narrow, by our tests."], "caution": "Some of these results are doubtful; see the notes after them.", "structure": {"cell": {"a": 11.253, "b": 5.655, "c": 11.063, "beta": 118.79}, "sites": [["Li", "4e", 0, 0.1142, 0.25], ["Li", "8f", 0.1788, 0.2103, 0.5451], ["Ba", "8f", 0.1514, 0.2794, 0.1107], ["Ta", "4e", 0, 0.6345, 0.25], ["N", "8f", 0.078, 0.1631, 0.6629], ["N", "8f", 0.1373, 0.4276, 0.387]], "relaxed_in": "r²SCAN", "starting_structure": "a calculated one from the Materials Project"}, "values": {"conductivity_W_per_m_K": null}, "ground_state": {"method": "r²SCAN", "program": "dft", "energy_above_hull_meV_per_atom": 0, "magnetic_order": "none"}, "notes_on_the_results": {"notes": ["The conductivity isn't settled, since at 300 K the calculated widths of its phonons are on average 34.2% of their frequencies, counting none as over 100%, and we trust this perturbation theory only up to 8%. Without four-phonon scattering, whose calculated rates are unsure once they are so high, the mean width would be 9.5%. The fitted force constants give no imaginary phonon.", "The solution itself came to 0.59 W/(m K), as a mean over directions. That and the figures below may be far off, and count as no values. In our tests, crystals that were too anharmonic mostly came out at 0.4 to 0.9 times their measured conductivities, but CuI at 4 times. The force constants were fitted to the forces in 70 randomly displaced supercells, with Born charges found by perturbation theory with r²SCAN.", "By direction, the solution came to 0.59 W/(m K) along a, 0.57 along b and 0.59 along c, and its principal values are 0.57, 0.58 and 0.61. The lowest lies along b.", "The heat capacity is 2.14 MJ/(m³ K). In displacements as large as classical thermal motion's, the cubic forces are 16% of the harmonic ones. The strongest bonds set that figure, which says little of a loosely held atom. Over all the modes, most of which carry little heat, the phonons' widths are on average 34.2% of their frequencies, and would be 9.5% without four-phonon scattering. Four-phonon collisions make 41% of the scattering of those that carry the heat.", "Half of the heat is carried by phonons below 288 cm⁻¹, and nine tenths below 657, in a spectrum that reaches 841 and whose widest gap runs from 537 to 642. Half is carried by free paths of over 0.34 nm, in modes that hold 10% of the heat capacity. Half is carried by phonons that are faster than 1.5 km/s, and half by those that live longer than 0.23 ps. These medians follow whichever modes still carry the heat, so more scattering can raise them.", "By frequency, in steps of 100 cm⁻¹ from zero, the shares of the heat are 20, 18, 14, 29, 7, 0 and 7%, with 5% above 700. By branch, counted from the lowest at each wavevector, the first 6 carry 3, 6, 2, 3, 1 and 1%, and the other 54 together 84%.", "These are the 8 modes with the largest shares of the heat on this mesh of 450 wavevectors, each with its number of equivalent wavevectors, its frequency, speed and lifetime, and their joint share: branch 2 at q = (0, 1/9, 0), ×2, 16 cm⁻¹, 2.4 km/s, 1.7 ps, 0.9%; branch 2 at q = (1/5, 1/9, −1/5), ×4, 26 cm⁻¹, 2.7 km/s, 0.35 ps, 0.4%; branch 33 at q = (1/5, 0, 0), ×2, 336 cm⁻¹, 6.8 km/s, 0.18 ps, 0.4%; branch 1 at q = (0, 0, 1/5), ×2, 14 cm⁻¹, 2.0 km/s, 0.94 ps, 0.3%; branch 1 at q = (1/5, 0, 0), ×2, 15 cm⁻¹, 2.3 km/s, 0.74 ps, 0.3%; branch 3 at q = (0, 0, 1/5), ×2, 32 cm⁻¹, 4.1 km/s, 0.21 ps, 0.3%; branch 3 at q = (0, 1/9, 0), ×2, 29 cm⁻¹, 4.2 km/s, 0.18 ps, 0.3%; branch 2 at q = (1/5, 0, −1/5), ×2, 18 cm⁻¹, 2.6 km/s, 0.44 ps, 0.3%. The modes nearest Γ also stand for the longer waves that the mesh misses, so their shares, and those of the lowest frequencies, depend on the mesh. The four-phonon rates are sampled at random, so the lifetime and share of a mode that is scattered mostly that way can be far off.", "It would be 63% higher without four-phonon scattering, the same with one isotope of each element, and the same by relaxation times, which treat every collision as resisting the flow. Tunnelling between modes gives 79% of it, or 0.46 W/(m K), which is left out of the shares of the heat above. In grains of 100 nm, whose walls scatter every phonon, it is 0.59 W/(m K), or 100% as much. That includes 0.46 W/(m K) of tunnelling, which was calculated again with the walls' scattering added to the modes' widths. Of the heat in those grains, tunnelling aside, half is carried below 288 cm⁻¹ and nine tenths below 657, and the lowest three branches carry 11%. With tunnelling, the conductivity within such a grain is 0.59 W/(m K) along a, 0.56 along b and 0.59 along c. Tunnelling isn't calculated again for the mean values without four-phonon scattering and with one isotope of each element, but is held at 0.46 W/(m K).", "By the fitted force constants, the lowest optical mode at Γ is 53 cm⁻¹, with 46% of its kinetic energy on N (40% on N2), 28% on Ba and 23% on Li (18% on Li1); and the lowest mode of the waves that double the cell, at the zone-boundary point q = (1, 0, 0), is 25 cm⁻¹, with 56% of its kinetic energy on Ba, 29% on N (22% on N2) and 14% on Li. Under 40 cm⁻¹ the fit can be off by tens of cm⁻¹, and can hide a weak instability. A mode can be low because its atoms are heavy, so these shares needn't show which atom is held most loosely.", "At 300 K its phonons are strongly damped. Heat then also shifts their frequencies, which is left out, and can change the value by a third or more.", "In its harmonic spectrum, by frozen waves, a mode at Γ or on the zone's boundary is too soft, beside the calculation's noise, to be sure of its frequency or that it's real."]}, "run_times": {"this_property": ["Drawing of randomly displaced supercells: 2 s on 4 vCPUs (AMD EPYC).", "r²SCAN single point, 70 runs: from 8 s (60 atoms, 2×2×2 k-mesh) to 30 s (100 atoms, 2×2×2 k-mesh) on 16 vCPUs (AMD EPYC), summing to 18 min.", "r²SCAN single point, 4 runs (2 k-points): from 13 s (60 atoms) to 17 s (80 atoms) on 4 vCPUs (AMD EPYC), summing to 59 s.", "r²SCAN DFPT permittivity and Born charges with their ground state (20 atoms, 64 k-points, further k-points of its own for the field's response): 40 s on 16 vCPUs (Intel Xeon).", "phono3py and FourPhonon, phonon Boltzmann transport with three-phonon scattering and randomly sampled four-phonon processes, after a fit of force constants to given forces (20 atoms, 450 three-phonon q-points): 12 min on 16 vCPUs (Intel Xeon).", "Together these used 8.1 vCPU-hours."]}}